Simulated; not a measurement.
{"series": "CH3OH* → CH2OH* + H* on Ru(10-15)", "what_changes": "the layer that covers the face", "about": "These values are gathered from the members' own records, and the series may have further members that aren't given here. A pair of members is compared in the methods that have both. The methods disagree on it if two put it in opposite orders, each by more than any stated margin, and it's otherwise too close to tell if one is within that margin. Signs are counted likewise. A percentage is null where the mean size is within the margin. Agreement between methods doesn't show that they're right.", "quantities": [{"quantity": "the top above the free molecule, in eV", "methods_and_checks": ["Plane-wave PAW DFT. rev-vdW-DF2 made the structures and vibrations, from starts that learned potentials proposed, and r²SCAN+rVV10, optB88-vdW and RPBE are single points on those structures. optB88-vdW is close kin to rev-vdW-DF2, so their agreement shows little. RPBE has no dispersion, so it binds large fragments too weakly, to the slab and to each other. A star marks what is adsorbed. Energies are electronic, with no zero-point energy unless they say so. PET-MAD ran with D3 dispersion. A covered cell keeps its whole layer, and no barrier to getting through that is counted. Against 15 barriers of small molecules on Ru, Rh, Ir and NiAl, derived from measurements (three are those of functionals that match molecular beams, one of them RPBE), the mean absolute error was 0.41 eV (46% of the mean size) in rev-vdW-DF2, 0.50 (55%) in r²SCAN+rVV10, 0.35 (39%) in optB88-vdW and 0.16 (18%) in RPBE. On average rev-vdW-DF2 put the 7 from the gas 0.56 eV (77%) too low, the 5 splittings on the surface 0.29 eV (31%) too low and the 3 recombinations 0.28 eV (22%) too high. In rev-vdW-DF2, 29 differences between them of over 0.2 eV (0.87 on average) were 58% off, and 86% had the right sign. So rev-vdW-DF2 missed our pass mark (0.2 eV and 25%, with differences under 50% off and 85% right in sign). RPBE met it. Trends between faces are barely tested. No measured case had a halogen, a precursor or a large ligand, or was on Mo or a silicide. That check is of clean faces. Among spectators only two values were checked, water's binding among O on Ru and CO's barrier to burning among O on Rh (with 0.44 of a layer, against the measured 0.5), and the mean absolute error was 0.18 eV (20% of the mean size) in rev-vdW-DF2, 0.33 (37%) in r²SCAN+rVV10, 0.18 (21%) in optB88-vdW and 0.27 (30%) in RPBE. These are too few for a pass."], "members": [{"member": "none", "rev-vdW-DF2": -0.61, "r²SCAN+rVV10": -0.81, "optB88-vdW": -0.52, "RPBE": 0.23}, {"member": "cymene*, 1 in the cell, or 0.6 a nm² (cymene is p-cymene, C10H14)", "note": "Its own record lists doubts.", "rev-vdW-DF2": -0.57, "r²SCAN+rVV10": -0.76, "optB88-vdW": -0.49, "RPBE": 0.38}, {"member": "chd*, 2 in the cell, or 1.2 a nm² (chd is 1,3-cyclohexadiene, C6H8)", "note": "Its own record lists doubts.", "rev-vdW-DF2": -0.32, "r²SCAN+rVV10": -0.49, "optB88-vdW": -0.18, "RPBE": 0.74}, {"member": "dmbd*, 2 in the cell, or 1.2 a nm² (dmbd is 2,3-dimethylbutadiene, C6H10)", "note": "Its own record lists doubts.", "rev-vdW-DF2": -0.59, "r²SCAN+rVV10": -0.78, "optB88-vdW": -0.5, "RPBE": 0.3}, {"member": "dmpd*, 2 in the cell, or 1.2 a nm² (dmpd is 2,4-dimethylpentadienyl, C7H11)", "note": "Its own record lists doubts.", "rev-vdW-DF2": -0.42, "r²SCAN+rVV10": -0.53, "optB88-vdW": -0.42, "RPBE": 0.38}, {"member": "(Cp)*, 3 in the cell, or 1.8 a nm² (Cp is cyclopentadienyl, C5H5)", "note": "Its own record lists doubts.", "rev-vdW-DF2": -0.13, "r²SCAN+rVV10": -0.33, "optB88-vdW": -0.06, "RPBE": 0.6}, {"member": "(EtCp)*, 3 in the cell, or 1.8 a nm² (EtCp is ethylcyclopentadienyl, C7H9)", "note": "Its own record lists doubts.", "rev-vdW-DF2": -0.19, "r²SCAN+rVV10": -0.31, "optB88-vdW": -0.16, "RPBE": 0.75}, {"member": "PhEt*, 3 in the cell, or 1.8 a nm² (PhEt is ethylbenzene, C8H10)", "note": "Its own record lists doubts.", "rev-vdW-DF2": -0.16, "r²SCAN+rVV10": -0.31, "optB88-vdW": -0.11, "RPBE": 0.83}, {"member": "acac*, 3 in the cell, or 1.8 a nm² (acac is acetylacetonate, C5H7O2)", "note": "Its own record lists doubts.", "rev-vdW-DF2": -0.63, "r²SCAN+rVV10": -0.81, "optB88-vdW": -0.46, "RPBE": 0.54}, {"member": "tmm*, 3 in the cell, or 2.2 a nm² (tmm is trimethylenemethane, C4H6)", "note": "Its own record lists doubts. ", "r²SCAN+rVV10": -0.28, "optB88-vdW": -0.14, "RPBE": 0.49}, {"member": "Me-amd*, 4 in the cell, or 2.4 a nm² (Me-amd is N,N'-dimethylacetamidinate, C4H9N2)", "note": "Its own record lists doubts.", "rev-vdW-DF2": -0.08, "r²SCAN+rVV10": -0.25, "optB88-vdW": -0.03, "RPBE": 1.1}, {"member": "C2H5*, 8 in the cell, or 5.9 a nm²", "note": "Its own record lists doubts. ", "rev-vdW-DF2": 0.59, "r²SCAN+rVV10": 0.38, "optB88-vdW": 0.74, "RPBE": 2.15}, {"member": "CO*, 12 in the cell, or 8.9 a nm²", "note": "Its own record lists doubts. ", "r²SCAN+rVV10": -0.49, "optB88-vdW": -0.03, "RPBE": 1.24}, {"member": "O*, 12 in the cell, or 8.9 a nm²", "note": "Its own record lists doubts. ", "rev-vdW-DF2": -0.16, "r²SCAN+rVV10": -0.09, "optB88-vdW": -0.18, "RPBE": 0.59}]}]}